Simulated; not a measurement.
{"formula": "C18H10FeN6Pd", "space_group": "Pnnm", "property": "band gap", "method": {"name": "HSE06, without phonons or spin–orbit coupling, but for the values that name the coupling", "program": "dft", "known_error": "In our tests on eight compounds of Cr, Fe, Co or Ni without moments, HSE06's gap was always wider than the measured one, by 0.5 to 2.3 eV, about as much as it lay above plain r²SCAN's."}, "notes": ["If this gap lies between the filled and the empty d levels of Fe, HSE06 may overstate it, since in pyrite it sets such levels over 1 eV farther apart than GW does (Zhang and Jiang, 2021, Front. Chem. 9, 747972).", "Coordinates of k are in the reciprocal axes of the conventional cell."], "caution": "The crystal's structure or ground state is in some doubt; see the notes after the results.", "values": {"band_gap_eV": 3.45, "gap_type": "indirect", "valence_top_at": "zone-boundary point k = (0.5, 0.5, 0.5)", "conduction_bottom_at": "Γ", "least_direct_gap_eV": 3.48, "least_direct_gap_at": "Γ", "band_gap_with_spin_orbit_eV": 3.43}, "structure": {"cell": {"a": 7.077, "b": 16.955, "c": 7.066}, "sites": [["Fe", "2a", 0, 0, 0], ["Pd", "2c", 0, 0.5, 0], ["C", "4g", 0.0622, 0.2486, 0], ["C", "4g", 0.0915, 0.167, 0], ["C", "4g", 0.1243, 0.7236, 0], ["C", "4g", 0.2176, 0.3014, 0], ["C", "4g", 0.2289, 0.8577, 0], ["C", "4g", 0.27, 0.7779, 0], ["C", "4g", 0.3451, 0.3487, 0], ["C", "8h", 0.1961, 0.5124, 0.1967], ["N", "4g", 0.0508, 0.8851, 0], ["N", "8h", 0.186, 0.0129, 0.1893], ["H", "4g", 0.1512, 0.6607, 0], ["H", "4g", 0.2329, 0.1428, 0], ["H", "4g", 0.3394, 0.9017, 0], ["H", "4g", 0.4161, 0.759, 0], ["H", "4g", 0.4553, 0.3916, 0]], "relaxed_in": "r²SCAN+rVV10", "starting_structure": "a measured one from the Crystallography Open Database"}, "ground_state": {"method": "r²SCAN+rVV10", "program": "dft", "energy_above_hull_meV_per_atom": 350, "band_gap_eV": 2.09, "magnetic_order": "none"}, "notes_on_the_results": {"notes": ["The gap with spin–orbit coupling is HSE06's, less the 0.02 eV that the coupling takes from the gap in r²SCAN on this structure.", "The remaining notes are on the crystal's structure and ground state.", "Its volume ends 12% smaller than in the measured structure from which it began. The calculation leaves out thermal and zero-point expansion.", "An atom of Fe has a shortest bond of 1.89 Å, against 2.04 in the starting structure. So it may have ended in a lower spin state than the real crystal's, and then the structure, moments and gap aren't the real one's.", "The crystal's relaxation began in space group P2_12_12 with 72 atoms in the primitive cell, and ended within 0.03 Å of the higher symmetry of space group Pnnm."]}, "run_times": {"this_property": ["HSE06 single point with band energies (72 atoms, 12 k-points, bands at 6 k-points): 50 s on 32 vCPUs (AMD EPYC).", "r²SCAN single point, 2 runs (72 atoms): 15 s (12 k-points) and 26 s (60 k-points) on 16 vCPUs (AMD EPYC).", "r²SCAN single point with band energies, 2 runs (72 atoms, 12 k-points): 22 s (bands at 16 k-points) and 34 s (bands at 33 k-points) on 16 vCPUs (AMD EPYC).", "r²SCAN+SOC single point with band energies (72 atoms, 12 k-points, with a search for the band edges over many further k-points): 61 s on 16 vCPUs (AMD EPYC).", "Together these used 69 vCPU-minutes.", "Of these, the runs added for a study of the band edges with spin–orbit coupling (methods run: r²SCAN, r²SCAN+SOC) used 42 vCPU-minutes.", "A calculation may also rest on runs that weren't added for it."]}}